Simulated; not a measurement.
{"formula": "HfPd3", "space_group": "R-3m", "property": "plasma frequency and Fermi velocity", "method": {"name": "r²SCAN", "program": "The DFT code and BoltzTraP2 26.3.1", "known_error": "In our tests on 28 metals, its plasma frequencies missed the measured ones by 13% in the median and were mostly too high, most of all in the magnets Fe and FeSn, at 1.7 and 2.6 times the measured."}, "notes": ["BoltzTraP2 interpolated the bands from 396 irreducible k-points. The sums over the Fermi surface are at 300 K, without spin–orbit coupling. The plasma frequency is Drude's, unscreened. All electrons are taken to have one mean free path λ, which isn't calculated. Correlations that make electrons heavier are left out."], "values": {"plasma_frequency_eV": 3.14, "rms_fermi_velocity_1e5_m_per_s": 4.58, "resistivity_times_mean_free_path_1e-16_ohm_m2": 28.2, "lowest_plasma_frequency_eV": 2.97, "highest_plasma_frequency_eV": 3.45, "resistivity_times_mean_free_path_along_best_axis_1e-16_ohm_m2": 20.4, "resistivity_times_mean_free_path_along_worst_axis_1e-16_ohm_m2": 34.8}, "structure": {"cell": {"a": 5.618, "c": 20.799}, "sites": [["Hf", "3a", 0, 0, 0], ["Hf", "6c", 0, 0, 0.2194], ["Pd", "9e", 0.5, 0, 0], ["Pd", "18h", 0.1643, 0.8357, 0.556]], "relaxed_in": "r²SCAN", "starting_structure": "a calculated one from the Alexandria database"}, "ground_state": {"method": "r²SCAN", "program": "dft", "energy_above_hull_meV_per_atom": 13, "magnetic_order": "none"}, "notes_on_the_results": {"notes": ["The plasma frequency is 2.97 eV in the ab plane and 3.45 along c, with a root mean square of 3.14. On their own k-mesh, these sums have 0.28 states per eV and atom at the Fermi level.", "The resistivity times λ is 34.8 × 10⁻¹⁶ Ω m² in the ab plane and 20.4 along c, with a harmonic mean of 28.2.", "The remaining notes are on the crystal's structure and ground state.", "The crystal lies 13 meV per atom above another structure of this formula, a measured one (COD 1523506) in space group P6_3/mmc."]}, "run_times": {"this_property": ["r²SCAN single point with band energies (12 atoms, 245 k-points, bands at 58 k-points): 39 s on 4 vCPUs (Intel Xeon).", "r²SCAN single point with band energies, 4 runs (12 atoms, 245 k-points): from 19 s (bands at 144 k-points) to 54 s (bands at 396 k-points) on 16 vCPUs (Intel Xeon), summing to 2.8 min.", "BoltzTraP2, band interpolation and Boltzmann transport, 3 runs (12 atoms, 4 bands): from 3 s (58 irreducible k-points) to 4 s (396 irreducible k-points) on 4 vCPUs (AMD EPYC), summing to 10 s.", "Together these used 47 vCPU-minutes."]}}